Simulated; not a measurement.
{"formula": "Na2S·5H2O", "space_group": "Cmcm", "property": "Bader charges", "method": {"name": "r²SCAN+rVV10, with Bader's analysis of the density", "program": "our DFT code", "known_error": "In our tests on over 100 crystals, our DFT code's and VASP's mean charges of an element differed by 0.01 e in the median, and by about 0.3 e at most, in perchlorates, where our DFT code's match a calculation with all the electrons."}, "notes": ["A Bader charge is not an oxidation state: in a salt it's usually smaller, and in an alloy it also counts how the atoms share the space.", "Our own script averages the atoms' charges, and gives any maximum of the density on a bond between two like atoms of a non-metal or metalloid to those atoms.", "The remaining notes are on the crystal's structure and ground state.", "The gap in r²SCAN+rVV10 is typically 20 to 30% too narrow, by our tests."], "values": {"mean_charges_e": {"Na": 0.89, "O": -1.26, "H": 0.58, "S": -1.31}, "mean_basin_volumes_Å3": {"Na": 8.7, "O": 19.2, "H": 2.2, "S": 33.0}}, "structure": {"cell": {"a": 6.375, "b": 12.357, "c": 8.562}, "sites": [["Na", "4a", 0, 0, 0], ["Na", "4c", 0, 0.4546, 0.25], ["O", "4c", 0, 0.0919, 0.25], ["O", "16h", 0.2404, 0.3774, 0.074], ["H", "8g", 0.1237, 0.1386, 0.25], ["H", "16h", 0.1725, 0.3512, 0.5218], ["H", "16h", 0.1863, 0.1848, 0.6206], ["S", "4c", 0, 0.6867, 0.25]], "relaxed_in": "r²SCAN+rVV10", "starting_structure": "a measured one from the Crystallography Open Database"}, "ground_state": {"method": "r²SCAN+rVV10", "program": "our DFT code", "energy_above_hull_meV_per_atom": 0, "magnetic_order": "none"}, "run_times": {"this_property": ["Our DFT code, r²SCAN+rVV10 single point with Bader charges (36 atoms, 144 k-points): 11 s on 16 vCPUs (AMD EPYC)."]}}